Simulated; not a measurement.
{"formula": "Ti7TaC8", "space_group": "Fm-3m", "property": "core-level shift in X-ray photoemission", "of": {"line": "Ti 2p", "reference": "titanium, in space group 194"}, "method": {"name": "r²SCAN without spin–orbit coupling, with a core electron lifted to the Fermi level on one atom in a supercell of 64 atoms, and the valence electrons relaxed (ΔSCF). Our own script subtracts the reference crystal's result", "program": "VASP 6.6.1", "known_error": "In our tests on 43 lines of metals it missed the measured shifts by 0.3 eV on average, and Pd's and Pt's in intermetallics were about 0.6 too high."}, "notes": ["The sites of Ti are numbered as the structure lists them, and a value without a site is the mean over its atoms.", "A positive shift is a higher binding energy than the reference's. The initial-state part is from the level's depth in the ground state, and the screening part is positive where the hole is screened less well than in the reference. Satellites, vibrations and surfaces are left out.", "The level's depth is from the crystal's own cell, and the screening part from two runs of the supercell with the same settings, with the hole and without. There the hole's atom is a species of its own, and the others may have softer PAW files.", "The reference was calculated at its measured structure."], "values": {"binding_energy_from_the_fermi_level_eV": 454.5, "binding_energy_shift_eV": 0.7, "initial_state_part_eV": 0.16, "screening_part_eV": 0.54, "binding_energy_from_the_fermi_level_by_site_eV": {"Ti1": 454.49, "Ti2": 454.5}, "binding_energy_shift_by_site_eV": {"Ti1": 0.69, "Ti2": 0.7}, "initial_state_part_by_site_eV": {"Ti1": 0.15, "Ti2": 0.16}, "screening_part_by_site_eV": {"Ti1": 0.55, "Ti2": 0.54}, "counted_from": "the Fermi level", "reference_counted_from": "the Fermi level"}, "structure": {"cell": {"a": 8.693}, "sites": [["Ti", "4a", 0, 0, 0], ["Ti", "24d", 0, 0.25, 0.25], ["Ta", "4b", 0.5, 0.5, 0.5], ["C", "8c", 0.25, 0.25, 0.25], ["C", "24e", 0.2489, 0, 0]], "relaxed_in": "r²SCAN", "starting_structure": "an ordered model of a disordered alloy, made by putting other elements into a structure from the Materials Project or the Crystallography Open Database and relaxing it with the learned potential PET-OMat"}, "ground_state": {"method": "r²SCAN", "program": "our DFT code", "energy_above_hull_meV_per_atom": 0, "magnetic_order": "none"}, "run_times": {"this_property": ["VASP, r²SCAN ground state with its core levels, 2 runs: 37 s (2 atoms, 6,776 k-points) and 1.9 min (16 atoms, 8×8×8 k-mesh) on 16 vCPUs (AMD EPYC).", "VASP, r²SCAN ΔSCF core-level binding energy from a ground state and a core-hole run, 3 runs: from 6.8 min to 15 min (both of those: 64 atoms, 32 k-points) on 16 vCPUs (AMD EPYC), summing to 31 min.", "Together these used 8.8 vCPU-hours.", "Its runs, timed or not, include those on its reference."]}}